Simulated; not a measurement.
{"formula": "NbSe3", "space_group": "P2_1/m", "property": "relaxed structure and ground state", "method": {"name": "LAK", "program": "VASP 6.6.1", "in_general": "The crystal is relaxed with density functional theory in VASP, a plane-wave PAW code, using LAK, a meta-GGA functional, with spin. DFT starts from a learned potential's guess (PET-MAD or PET-OMat) where that lies near the starting structure, and from the starting structure too where the guess goes far. A few collinear magnetic orders are tried wherever a moment survives, and the relaxation keeps the starting symmetry unless such an order lowers it. All this is at 0 K, for perfectly ordered crystals, without zero-point energy, spin–orbit coupling, a Hubbard U or long-range dispersion forces. VASP gives the energies, forces and stresses, and our own optimiser moves the atoms and the cell, with the stress corrected for the finite cutoff."}, "values": {"volume_Å3_per_atom": 23.72, "density_g_per_cm3": 5.77, "formation_energy_eV_per_atom": -0.702, "band_gap_eV": 0.0, "magnetic_order": "none"}, "structure": {"cell": {"a": 10.447, "b": 3.559, "c": 16.146, "beta": 108.47}, "sites": [["Nb", "2e", 0.0297, 0.25, 0.3839], ["Nb", "2e", 0.3414, 0.25, 0.0415], ["Nb", "2e", 0.386, 0.25, 0.7049], ["Se", "2e", 0.1212, 0.25, 0.5658], ["Se", "2e", 0.4159, 0.25, 0.2231], ["Se", "2e", 0.4601, 0.25, 0.9078], ["Se", "2e", 0.5862, 0.25, 0.4095], ["Se", "2e", 0.7666, 0.25, 0.5892], ["Se", "2e", 0.7772, 0.25, 0.2551], ["Se", "2e", 0.8216, 0.25, 0.068], ["Se", "2e", 0.8281, 0.25, 0.9239], ["Se", "2e", 0.9354, 0.25, 0.7313]], "relaxed_in": "LAK", "starting_structure": "a measured one from the Crystallography Open Database", "before_relaxation": {"space_group": "P2_1/m", "cell": {"a": 10.009, "b": 3.48, "c": 15.497, "beta": 108.04}, "sites": [["Nb", "2e", 0.0347, 0.25, 0.3815], ["Nb", "2e", 0.3329, 0.25, 0.0387], ["Nb", "2e", 0.3897, 0.25, 0.7059], ["Se", "2e", 0.1244, 0.25, 0.5665], ["Se", "2e", 0.4029, 0.25, 0.2241], ["Se", "2e", 0.4613, 0.25, 0.9054], ["Se", "2e", 0.5775, 0.25, 0.4131], ["Se", "2e", 0.7533, 0.25, 0.5877], ["Se", "2e", 0.7785, 0.25, 0.2512], ["Se", "2e", 0.8312, 0.25, 0.0755], ["Se", "2e", 0.842, 0.25, 0.9246], ["Se", "2e", 0.9355, 0.25, 0.739]]}}, "measured": ["Measured at 145 K: a = 10.009 Å, b = 3.480 Å, c = 15.497 Å and β = 108.04° (Hodeau et al., Journal of Physics C Solid State Physics, 1978; COD 1009037). The relaxed volume is 10.9% larger. In the measured cell, the relaxed fractional coordinates put every atom within 0.14 Å of its measured place. One Se atom's nearest Se in the measured crystal lies at 2.48 Å, and in the relaxed one those two lie 2.41 Å apart. Either the calculation or the measurement may be at fault, since published coordinates are often much less sure than the cell."], "notes_on_the_results": {"notes": ["Relaxed NbSe₃: space group P2_1/m, 24 atoms in the primitive cell, 23.72 Å³ per atom, 5.77 g/cm³", "Neighbours: Nb1 and Nb2 have 8 Se at 2.66 to 2.81 Å. Nb3 has 8 Se at 2.65 to 3.12 Å. Se1 has 4 Nb (2 at 2.67, 1 at 2.79 and 1 at 2.96 Å). Se2 has 3 Nb (2 at 2.70 and 1 at 2.78 Å) and 1 Se at 2.97 Å. Se3 has 4 Nb (2 at 2.66, 1 at 2.81 and 1 at 3.12 Å). Se4 has 2 Nb at 2.65 Å (85° apart) and 2 Se at 2.92 and 2.97 Å. Se5 has 2 Se at 2.41 and 2.92 Å and 2 Nb at 2.70 Å. Se6 has 3 Nb (2 at 2.68 and 1 at 2.79 Å). Se7, Se8 and Se9 have 1 Se at 2.35 to 2.41 Å and 2 Nb at 2.68 to 2.70 Å. The shortest Nb–Nb distance is 3.56 Å.", "The strongest bonds, judged by their lengths, form layers, and the shortest contact between those is Se–Se at 3.62 Å.", "DFT ends in this structure both from the starting structure and from a learned potential's guess.", "Formation energy: −0.702 eV per atom, from bcc Nb (space group Im-3m) and trigonal Se (space group P3_121).", "Magnetism: no moments. Weak ones appear on a coarse mesh of k-points, but not on the finest.", "Band gap (LAK): none, so it is a metal. The density of states at the Fermi level, averaged over about 0.1 eV, is 0.15 per eV per atom."]}, "run_times": {"this_calculation": ["The learned potential PET-MAD, first guess at the structure, which DFT may not use (24 atoms): 16 s on 4 vCPUs (AMD EPYC).", "VASP, LAK single point, 2 runs (24 atoms, 12 k-points, spin-polarised, light settings): 8.4 to 9.1 min each on 4 vCPUs (Intel Xeon).", "VASP, LAK single point, 3 runs (24 atoms, 42 k-points, light settings): from 5.8 min to 12 min (spin-polarised) on 16 vCPUs (AMD EPYC), summing to 26 min.", "The learned potential PET-OMat, finite-difference Hessian to precondition DFT's relaxation, 4 runs (24 atoms): 10 to 16 s each on 4 vCPUs (AMD EPYC), summing to 53 s.", "VASP, LAK relaxation, 3 runs (24 atoms, spin-polarised): from 24 min (84 k-points, 3 steps) to 27 min (36 k-points, 6 steps) on 32 vCPUs, summing to 75 min.", "VASP, LAK relaxation (24 atoms, 18 k-points, spin-polarised, 5 steps): 21 min on 16 vCPUs (AMD EPYC).", "VASP, LAK single point with band energies (24 atoms, 84 k-points, bands at 79 k-points): 31 min on 16 vCPUs (Intel Xeon).", "Together these used 62 vCPU-hours."]}}